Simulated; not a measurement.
{"formula": "Bi3InTa4O16", "space_group": "P1", "property": "band gap under pressure", "method": {"name": "r²SCAN, from cells of slightly less and more volume with the shape and atoms relaxed, at 0 K", "program": "dft", "known_error": "In our tests of r²SCAN on nine mostly stiff crystals without moments, the gap's dE/d ln V was on average 1.0 eV from the measured one and its dE/dP 7 meV per GPa, though a soft crystal's error per GPa can be many times that."}, "notes": ["The slopes leave out spin–orbit coupling, which can change them.", "The remaining notes are on the crystal's structure and ground state.", "With spin–orbit coupling a gap in r²SCAN is usually too narrow, so it needn't be nearer the real one than the gap without."], "caution": "Some of these results are doubtful; see the notes after them.", "values": {"gap_slope_with_pressure_meV_per_GPa": null, "gap_slope_with_log_volume_eV": null, "least_direct_gap_slope_with_log_volume_eV": 1.74, "hydrostatic_bulk_modulus_GPa": 125}, "structure": {"cell": {"a": 5.472, "b": 7.705, "c": 7.649, "alpha": 101.53, "beta": 92.48, "gamma": 90.76}, "sites": [["Bi", "1a", 0, 0, 0], ["Bi", "1a", 0.0399, 0.4874, 0.9434], ["Bi", "1a", 0.5339, 0.7375, 0.7045], ["In", "1a", 0.5663, 0.2466, 0.6493], ["Ta", "1a", 0.0381, 0.938, 0.5003], ["Ta", "1a", 0.0585, 0.4324, 0.4807], ["Ta", "1a", 0.503, 0.8035, 0.1697], ["Ta", "1a", 0.5316, 0.303, 0.1474], ["O", "1a", 0.1329, 0.675, 0.5012], ["O", "1a", 0.192, 0.8975, 0.2681], ["O", "1a", 0.2404, 0.2465, 0.995], ["O", "1a", 0.2803, 0.8009, 0.9305], ["O", "1a", 0.2771, 0.4327, 0.7117], ["O", "1a", 0.347, 0.0137, 0.6253], ["O", "1a", 0.3628, 0.3231, 0.3829], ["O", "1a", 0.4224, 0.558, 0.1527], ["O", "1a", 0.5867, 0.0624, 0.1553], ["O", "1a", 0.7207, 0.8275, 0.3706], ["O", "1a", 0.7168, 0.2862, 0.9218], ["O", "1a", 0.7372, 0.7479, 0.9792], ["O", "1a", 0.8029, 0.4847, 0.6606], ["O", "1a", 0.8545, 0.4011, 0.2671], ["O", "1a", 0.8653, 0.928, 0.7198], ["O", "1a", 0.9151, 0.1717, 0.5035]], "relaxed_in": "r²SCAN", "starting_structure": "a calculated one from the Materials Project"}, "ground_state": {"method": "r²SCAN", "program": "dft", "energy_above_hull_meV_per_atom": 29, "band_gap_eV": 3.37, "band_gap_with_spin_orbit_eV": 3.11, "magnetic_order": "none"}, "notes_on_the_results": {"notes": ["With 2% less and more volume (steps of 0.02 in ln V), and the shape and atoms relaxed, the pressure changes by +2.68 and −2.30 GPa, which is a bulk modulus of 125 GPa. Each 1% of volume changes a by 0.23%, b by 0.35% and c by 0.43%, and the angles too.", "The r²SCAN gap changes by +16 meV when squeezed and by −35 meV when stretched. Those make no single slope, as the bottom of the conduction bands moves to another k-point when squeezed. The squeezed side alone gives a dE/d ln V of −0.80 eV and the stretched side −1.73, and neither counts as a result.", "The least direct gap changes by −38 meV when squeezed and by +32 meV when stretched, so its dE/d ln V is 1.74 eV and its dE/dP is −14.0 meV per GPa.", "The remaining notes are on the crystal's structure and ground state.", "Without spin–orbit coupling, a wide gap in r²SCAN of an oxide of Bi is typically within about 10% of the measured edge of absorption."]}, "run_times": {"this_property": ["r²SCAN relaxation in a fixed cell, 11 runs (24 atoms, 128 k-points): from 76 s (3 steps) to 4.3 min (6 steps) on 16 vCPUs, summing to 20 min.", "r²SCAN single point with band energies, 3 runs (24 atoms, 36 k-points, bands at 36 k-points): 13 to 15 s each on 16 vCPUs, summing to 43 s.", "Together these used 5.6 vCPU-hours."]}}